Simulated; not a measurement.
{"material": "amorphous Hf₆₁Ba₃₉ oxynitride with 44% N", "nominal_atomic_percent": {"Ba": 16.81, "Hf": 26.3, "N": 25.03, "O": 31.86}, "how_its_cells_were_made": "The learned potential PET-MAD-S 1.6 cooled 6 melts of about 100 atoms (starting temperature 4500 K) at 99 K/ps, with its pressure corrected to DFT's, to 45% of their starting temperature, and then to 300 K in a few ps. VASP, in r²SCAN+rVV10 without spin, then relaxed each glass's atoms and volume at 0 K. Springs kept the hot anions from pairing. So fast a quench leaves more disorder than a real glass has, and the composition may really crystallise or unmix.", "cell": "Number 2 of 6. One cell's values scatter about the glass's.", "atoms_in_the_cell": {"Ba": 16, "Hf": 26, "N": 24, "O": 32}, "structure": {"method": "A learned potential's quench, last relaxed in r²SCAN+rVV10 by our DFT code.", "cubic_cell_side_angstrom": 11.809, "positions_angstrom": {"Ba": [[9.51, 6.49, 3.07], [9.68, 10.59, 9.05], [7.54, 7.85, 11.55], [1.43, 5.09, 8.94], [5.64, 5.62, 9.19], [3.24, 2.78, 1.4], [8.38, 2.8, 8.3], [10.9, 3.88, 5.52], [9.69, 10.3, 1.59], [3.76, 8.84, 9.76], [1.6, 10.71, 0.19], [1.19, 8.32, 2.92], [8.17, 0.48, 5.23], [3.43, 6.2, 5.53], [6.89, 2.88, 3.37], [3.5, 11.16, 4.2]], "Hf": [[11.52, 1.69, 11.3], [6.59, 3.77, 0.06], [6.03, 11.48, 1.76], [11.62, 0.13, 6.46], [4.62, 8.71, 1.48], [5.12, 3.03, 6.66], [7.01, 5.39, 5.76], [8.36, 1.24, 0.15], [3.05, 6.48, 0.1], [2.36, 1.87, 6.37], [9.65, 4.58, 11.13], [11.17, 7.39, 11.02], [0.2, 7.51, 6.57], [4.5, 11.55, 7.68], [6.2, 11.43, 10.46], [2.1, 9.55, 6.98], [7.01, 8.75, 4.18], [5.43, 6.08, 2.57], [9.96, 9.36, 5.41], [6.48, 9.11, 7.32], [11.68, 0.49, 3.43], [10.28, 2.96, 2.05], [1.84, 0.93, 9.15], [9.08, 6.73, 8.54], [0.39, 5.21, 1.11], [4.54, 2.27, 9.88]], "N": [[5.4, 10.23, 0.17], [4.01, 0.23, 9.72], [11.48, 3.59, 0.27], [8.14, 11.19, 11.21], [10.28, 6.18, 0.56], [6.44, 1.67, 11.27], [7.89, 9.75, 5.93], [7.69, 5.06, 10.76], [4.38, 1.1, 6.11], [1.07, 1.16, 4.93], [10.45, 5.55, 9.51], [1.06, 6.33, 11.35], [1.53, 8.07, 8.15], [5.78, 10.0, 3.1], [11.61, 9.94, 6.74], [6.41, 10.81, 8.5], [2.29, 11.61, 7.46], [4.35, 9.56, 7.02], [10.85, 1.02, 1.27], [8.49, 3.29, 1.12], [5.17, 6.97, 0.62], [10.54, 11.17, 4.56], [5.81, 2.67, 8.49], [2.83, 8.48, 0.67]], "O": [[4.13, 7.48, 3.2], [3.45, 6.41, 9.98], [8.55, 4.85, 4.6], [5.27, 5.07, 6.86], [3.14, 3.6, 5.93], [11.46, 9.02, 0.34], [2.41, 5.22, 1.64], [5.59, 5.01, 4.26], [6.5, 7.41, 5.68], [1.2, 10.97, 2.65], [5.62, 4.21, 1.73], [4.61, 3.86, 11.12], [9.84, 0.79, 7.07], [10.0, 7.65, 7.06], [7.82, 0.54, 2.09], [0.11, 0.12, 9.95], [10.16, 2.06, 3.81], [7.04, 7.18, 2.79], [7.11, 7.79, 8.71], [1.84, 8.41, 5.37], [0.66, 1.85, 7.64], [8.88, 8.98, 3.57], [2.93, 2.63, 8.64], [4.7, 0.91, 2.44], [6.96, 3.07, 5.92], [8.08, 5.3, 7.5], [1.79, 1.73, 11.17], [11.32, 4.55, 2.9], [0.7, 5.65, 6.42], [9.66, 2.2, 10.54], [11.1, 7.85, 4.67], [9.57, 8.18, 9.94]]}}, "density": {"method": "The volume that VASP's r²SCAN+rVV10 gave after the learned potential's quench.", "known_error": "It was 4% from the measured density (root mean square) in 45 oxide glasses and dense films.", "g_per_cm3": 7.75}, "thermal_conductivity": {"method": "Calculated by the harmonic theory of Allen and Feldman, in r²SCAN+rVV10 without spin, by our plane-wave PAW DFT code. That relaxed the cell's atoms again at its volume, to 0.003 eV/Å, and found its force constants by perturbation theory, at 500 eV and Γ. They were interpolated to 4×4×4 wavevectors, with the long-ranged forces of the Born charges. A mode's diffusivity sums its couplings to the others by the heat flux, and we gave that sum's delta function a Gaussian's standard deviation of 0.91 meV, which is four spacings of the lower half of the modes. The modes have Bose–Einstein statistics, and the structure is frozen at every temperature. Anharmonicity, the long free paths of sound waves, any electrons' heat and a film's interfaces are left out.", "known_error": "It usually reads low, and it failed its check on films. For about 55 bulk oxide glasses at room temperature, it gave a median 0.8 of the measured value, and 0.65 to 1.1 for eight in ten. About a quarter of those were measured as diffusivities, which we multiplied by our own heat capacities. For 19 oxide and nitride films the median was 0.8 too, but that range was 0.5 to 1.6, and it predicted the changes between one laboratory's films no better than assuming none. In–Zn and In–Ga–Zn oxides read 0.45 to 0.75, and no oxide of Hf or Zr could be checked. Other temperatures are nearly unchecked, and the cold values can be much lower still, as Si₃N₄'s was at 100 K.", "at_300_k_w_per_m_k": 0.553, "along_x_y_and_z_at_300_k_w_per_m_k": [0.582, 0.545, 0.531], "by_temperature_w_per_m_k": {"100 K": 0.326, "150 K": 0.411, "200 K": 0.475, "250 K": 0.52, "300 K": 0.553, "400 K": 0.592, "500 K": 0.614, "600 K": 0.627}}, "dielectric_response": {"method": "Perturbation theory in r²SCAN+rVV10 by our DFT code, on a shifted 2×2×2 mesh, with the ions' part from the harmonic modes at Γ. One soft mode can dominate that part in a cell.", "known_error": "These weren't themselves checked against measurements. In 356 oxide cells both constants were a median 2% above those of a method in VASP, whose static constant erred by about 25% against measured oxides. That one was 1.6 to 1.8 times too high for five of nine films with much La or Zr, and only 0.4 to 0.6 of the four highest measured constants, those of Nb₂O₅, SrTa₂O₆, LaLuO₃ and a bismuth borate.", "electronic_dielectric_constant": 4.84, "static_dielectric_constant": 19.6, "mean_born_charges_e": {"Ba": 2.82, "Hf": 4.15, "N": -2.98, "O": -2.55}}, "run_times": ["r²SCAN+rVV10 relaxation, perturbation theory with a field and Allen–Feldman sums in our DFT code (98 atoms): 1,075 s on 16 vCPUs (AMD EPYC)."]}